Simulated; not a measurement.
{"formula": "C12H14Cl2N2Zn", "space_group": "C2/c", "property": "orbital make-up of the electronic states", "method": {"name": "r²SCAN+rVV10, with Löwdin's projections of the states", "program": "our DFT code", "known_error": "In our tests on 61 crystals, our DFT code and VASP agreed within 0.05 eV on a centre and 1 point on a share nine times in ten, but another choice of orbitals often changes a share by 10 to 60% of itself, and typically moves a centre by 0.1 eV, or by 0.3 for an early metal's d and 0.7 for a metal's p."}, "notes": ["Our DFT code projects the states on free atoms' orbitals, made orthogonal by Löwdin's method, and our own script averages over energy, so counts and shares are approximate.", "A shell's centre is the mean energy of the middle 80% of its filled states, over all its element's atoms, and its marks are the means around their 10% and 90% points. Its count includes its share of the bonds, so a formally empty shell has one too.", "What a shell has below the lowest energy that is counted, as in the 2s bands of N, O and F, is left out, so its count can be short.", "In our tests against measurement (in arXiv:1505.05245 and arXiv:2007.11150), r²SCAN put the d states of Zn and Cd 1.6 to 3.2 eV too high.", "Energies are from the valence-band top, and states are counted down to −12 eV, or −17 for Zn 3d. A shell may have gaps between its marks, so its centre is a mean and needn't be a level. Weight in a distant band can pull a mark far out, and the centre too.", "The shares of the highest filled and the lowest empty state are means over any states that are degenerate with them. Those within 0.3 eV can differ, since a flatter band nearby can outweigh that state.", "The rest of the states lies in shells that aren't named, such as most elements' outer s, or in no orbital, as between the atoms. Most metals' empty p shells aren't projected on, so their neighbours' counts and shares take in part of that weight.", "The remaining notes are on the crystal's structure and ground state.", "In a crystal of molecules, the gap in r²SCAN+rVV10 was typically 35 to 45% narrower than by G₀W₀ in our tests."], "values": {"filled_shells": {"N 2p": {"electrons_per_atom": 4.1, "centre_eV": -6.1, "lower_mark_eV": -9.0, "upper_mark_eV": -1.8}, "H 1s": {"electrons_per_atom": 0.6, "centre_eV": -5.87, "lower_mark_eV": -9.4, "upper_mark_eV": -3.0}, "Zn 3d": {"electrons_per_atom": 10.0, "centre_eV": -5.56, "lower_mark_eV": -6.3, "upper_mark_eV": -3.9}, "C 2p": {"electrons_per_atom": 2.9, "centre_eV": -4.42, "lower_mark_eV": -9.2, "upper_mark_eV": -0.7}, "Cl 3p": {"electrons_per_atom": 5.7, "centre_eV": -1.92, "lower_mark_eV": -4.0, "upper_mark_eV": -1.4}}, "shares_within_0.3_eV_of_the_valence_band_top_percent": {"C 2p": 80, "N 2p": 14, "Cl 3p": 2, "Zn 3d": 1, "H 1s": 1, "the rest": 3}, "shares_within_0.3_eV_of_the_conduction_band_bottom_percent": {"C 2p": 86, "H 1s": 1, "Cl 3p": 1, "the rest": 11}, "shares_of_the_highest_filled_state_percent": {"C 2p": 78, "N 2p": 16, "Zn 3d": 2, "Cl 3p": 1, "the rest": 2}, "shares_of_the_lowest_empty_state_percent": {"C 2p": 82, "H 1s": 1, "Cl 3p": 1, "the rest": 16}}, "structure": {"cell": {"a": 25.267, "b": 4.708, "c": 11.412, "beta": 108.83}, "sites": [["N", "8f", 0.0589, 0.1961, 0.2084], ["H", "8f", 0.0444, 0.2465, 0.1162], ["H", "8f", 0.0629, 0.381, 0.2573], ["H", "8f", 0.086, 0.2013, 0.5727], ["H", "8f", 0.1465, 0.2705, 0.4109], ["H", "8f", 0.175, 0.4704, 0.6291], ["H", "8f", 0.2358, -0.004, 0.967], ["H", "8f", 0.2503, 0.3665, 0.8251], ["Zn", "4e", 0, 0.9587, 0.25], ["C", "8f", 0.1114, 0.0498, 0.2388], ["C", "8f", 0.1191, 0.1577, 0.6588], ["C", "8f", 0.1531, 0.1075, 0.3499], ["C", "8f", 0.1692, 0.3068, 0.6907], ["C", "8f", 0.2031, 0.0426, 0.8808], ["C", "8f", 0.2113, 0.2499, 0.8016], ["Cl", "8f", 0.0433, 0.3234, 0.912]], "relaxed_in": "r²SCAN+rVV10", "starting_structure": "a measured one from the Crystallography Open Database"}, "ground_state": {"method": "r²SCAN+rVV10", "program": "our DFT code", "energy_above_hull_meV_per_atom": 134, "magnetic_order": "none"}, "notes_on_the_results": {"notes": ["The remaining notes are on the crystal's structure and ground state.", "Its volume ends 6% smaller than in the measured structure from which it began. The calculation leaves out thermal and zero-point expansion."]}, "run_times": {"this_property": ["Our DFT code, r²SCAN+rVV10 single point with density of states (62 atoms, 108 k-points, 720-point k-mesh for the density of states): 2.5 min on 16 vCPUs (AMD EPYC)."]}}